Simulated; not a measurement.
{"defect": "In in place of Hf", "place": "0.6 Å into the amorphous HfO₂ from interface 2, amorphous InGaZn₄O₇ over amorphous HfO₂", "stack": "amorphous HfO₂ on amorphous InGaZn₄O₇", "series": ["In on the Hf site of amorphous HfO₂ in a stack of amorphous HfO₂ on amorphous InGaZn₄O₇, by its depth at interface 2, amorphous InGaZn₄O₇ over amorphous HfO₂"], "model": "The clean cell has 263 atoms and is 11.0 × 11.0 Å in the plane. It repeats 14 Å of amorphous InGaZn₄O₇ and 12 Å of amorphous HfO₂, with no vacuum. The periodic stack has 14 Å of amorphous InGaZn₄O₇ and 12 Å of amorphous HfO₂, with two abrupt interfaces and no hydrogen. Both glasses were melted and quenched together, with walls to keep their cations from mixing, on the learned potential NEP89, and then annealed on the learned potential PET-MAD, while a restraint kept the layers from polarising along the normal. This one was chosen from 10 that r²SCAN relaxed, by their energies, gaps, built-in fields and odd coordinations. r²SCAN aged it by keeping whichever of 560 local disturbances lowered it, and relaxed its atoms and its period at a fixed area. It is one model of many possible local structures.", "method": "Plane-wave PAW DFT in our DFT code, with waves that fade out about a cutoff of 510 eV and end at 561, the one k-point (¼, ¼, ¼) and 0.01 eV of Gaussian smearing. The meta-GGA r²SCAN and the screened hybrid HSE06 each relaxed all the atoms, at a fixed lattice. The learned potential PET-MAD, which knows no charge, relaxed 44 starts near this site and proposed 15 forms. Rough neutral single points, and then the relaxed states' orbitals, suggested which charges could be stable with the Fermi level between about -0.2 and 4.1 eV on HSE06's scale below. No charge past ±4 was tried, nor past ±2 in a cell that differs from the clean one only by an O atom or an added H. r²SCAN relaxed the likeliest forms, and some that were built by rule, with the charge +4, +3, +2, +1, 0 or −1. In each charge that it held, it also relaxed any new form among the lowest two that another learned potential found from those forms and 32 or more distortions. That search had two rounds, whose starts and forms are counted together, repeats included. The second had more and other distortions, and handed up to twice as many forms to r²SCAN. HSE06 relaxed the lowest of them and further starts, with the charge +1, 0 or −1. Each charge's lowest state was then solved again, in every functional, with a free spin and a search for lower electronic states. A charge counts only if it stays at the defect. Its periodic images are removed by this study's own solution of Komsa and Pasquarello's model, with a Gaussian charge and a fitted dipole between layers of calculated permittivity, lined up at the far atoms. As a check, HSE06 relaxed each state again in a cell of twice the area, without that search. A layer's band edges are calculated apart, in the same functional on a k-mesh, and lined up by the potential at its inner atoms. They are the bulk material's, and lack a thin layer's confinement, though a monolayer's are those of the lone sheet. A crystal's have r²SCAN's shift from spin–orbit coupling, which nothing else has, and a glass's lie in the tails of its bands. No energy has vibrations or temperature.", "known_errors": "Against 10 measured levels of dangling bonds at Si and SiC under SiO₂, HSE06 was 0.58 eV off on average (28% of the gap). That failed our check, as it did no better between like cases than predicting no change. On Si its +1/0 levels were on average 0.31 eV too low (28%), and its 0/−1 levels 0.13 eV too high (12%). On SiC those of a C adatom over a second-layer C, which may not be the measured centre, were 2.01 eV too high (62%). Against 46 measured levels of main-group defects in bulk crystals, placed in the middle of such stacks' channels, HSE06 gave a value for 43, and was 0.13 eV off on average (7% of the gap). That missed our marks, but beat predicting no change between like cases. Against 24 measured levels of transition metals placed likewise, HSE06 was 0.18 eV off on average (13% of the gap). That passed our check. Against 9 measured levels in insulators, which are less surely assigned, HSE06 gave a value for 7, and was 0.54 eV off on average (8% of the insulator's calculated gap), mostly too low. That missed our marks, but beat predicting no change between like cases. Against 36 measured valence offsets at insulators, HSE06 was 0.73 eV off on average (36% of their size), mostly too low. That missed our marks, but beat predicting no change between like cases. HSE06's isotropic hyperfine couplings were a median of 22% from 9 measured ones. That missed our marks, but beat predicting no change between like cases. A 4×4 k-mesh moved r²SCAN's formation energies of seven defects by up to 0.03 eV (about 1%) in a stack on Si that is 12 Å wide, and a Si vacancy's by 0.18 eV (about 5%) in one of 11 Å. The search for forms had one round unless the method says two, and it can miss a lower one, above all in a glass. After one round, a harder search put some charge over 0.1 eV lower in r²SCAN in 18 of 70 random defects, by 0.55 eV on average (19% of those formation energies) and up to 1.3. After two, a third round did so in 8 of 50 others, by 0.47 eV on average (23% of those formation energies) and up to 1.0. A state with fewer than two unpaired electrons had our DFT code's light search for lower electronic states, and its standard one lowered none of 180 such states. In 139 defects, VASP's r²SCAN levels on the same structures differed by 0.02 eV on average (0.8% of the first layer's HSE06 gap).", "notes": ["In HSE06's charge +1 the stack's own anions have bonded to each other (O209–O226), which takes two holes. A level that makes such a bond may be the stack's own, and the search reaches it beside only some defects.", "In HSE06's charge +1, 0 and −1 the atoms that have moved or rebonded reach nearly or right across the cell, so that form may need its own periodic images. ", "The defect may have further levels in its own layer's wider gap, since a charge whose orbital lies in the bands of amorphous InGaZn₄O₇ can't be kept on it here."], "conventions": "Edges, levels and orbitals count from each functional's own valence edge of amorphous InGaZn₄O₇, where that layer comes nearest to the defect. A formation energy has the Fermi level there, and exchanges atoms with tetragonal In and hcp Hf. A solid element has its r²SCAN structure, a dense k-mesh, and no spin unless it's Cr, Mn, Fe, Co or Ni. A hybrid's energy for a metal is a doubtful zero, as the program often warned there of an unstable state, and its search lowered Co and Ni by 0.1 to 0.3 eV an atom. Atoms keep their numbers in the clean stack. The near atoms' places count from the defect's centre, with z across the layers. Each is at its periodic image nearest that, so a bond may cross the cell's edge. An IAO charge is an atom's charge in our DFT code's intrinsic atomic orbitals. A distortion includes any shift of whole layers against each other, which so small a cell can exaggerate.", "the_site_in_the_clean_stack_in_HSE06": {"atoms": [{"atom": "Hf148", "bonds_angstrom": ["O 2.053", "O 2.086", "O 2.096", "O 2.116", "O 2.210", "O 2.232", "O 2.305"], "iao_charge": 1.52}]}, "band_edges_eV": {"HSE06": {"amorphous InGaZn₄O₇": {"valence": 0.0, "conduction": 2.47}, "amorphous HfO₂": {"valence": 0.0, "conduction": 5.55}}, "HISS": {"amorphous InGaZn₄O₇": {"valence": 0.0, "conduction": 3.4}, "amorphous HfO₂": {"valence": -0.03, "conduction": 6.32}}, "TASK": {"amorphous InGaZn₄O₇": {"valence": 0.0, "conduction": 2.25}, "amorphous HfO₂": {"valence": -0.19, "conduction": 5.13}}, "r²SCAN": {"amorphous InGaZn₄O₇": {"valence": 0.0, "conduction": 1.32}, "amorphous HfO₂": {"valence": -0.12, "conduction": 4.33}}}, "lowest held charges as the Fermi level rises through the gap of amorphous InGaZn₄O₇": {"HSE06": ["+1", "−1"], "HISS": ["+1", "−1"], "TASK": ["+1", "−1"], "r²SCAN": ["+1", "−1"]}, "charge_transition_levels": [{"charges": "+1/0", "eV": {"HSE06": 2.0, "HISS": 2.58, "TASK": 0.6, "r²SCAN": 0.83}, "against amorphous InGaZn₄O₇": {"in the gap": ["HSE06", "HISS", "TASK", "r²SCAN"]}, "in_HSE06": {"both_charges_can_be_the_lowest": false, "mass_weighted_distortion_angstrom_root_u": 8.7, "note": "The two charges differ in their bonds, so the distortion and any relaxation energy include that rebonding, which may have a barrier.", "from the edges of amorphous InGaZn₄O₇, eV": {"over_valence": 2.0, "under_conduction": 0.47}, "from the edges of amorphous HfO₂, eV": {"over_valence": 2.0, "under_conduction": 3.55}}}, {"charges": "+1/−1", "eV": {"HSE06": 1.5, "HISS": 1.96, "TASK": 0.38, "r²SCAN": 0.55}, "against amorphous InGaZn₄O₇": {"in the gap": ["HSE06", "HISS", "TASK", "r²SCAN"]}, "in_HSE06": {"both_charges_can_be_the_lowest": true, "mass_weighted_distortion_angstrom_root_u": 10.2, "note": "The two charges differ in their bonds, so the distortion and any relaxation energy include that rebonding, which may have a barrier.", "from the edges of amorphous InGaZn₄O₇, eV": {"over_valence": 1.5, "under_conduction": 0.98}, "from the edges of amorphous HfO₂, eV": {"over_valence": 1.5, "under_conduction": 4.06}}}, {"charges": "0/−1", "eV": {"HSE06": 0.99, "HISS": 1.33, "TASK": 0.15, "r²SCAN": 0.27}, "against amorphous InGaZn₄O₇": {"in the gap": ["HSE06", "HISS", "TASK", "r²SCAN"]}, "in_HSE06": {"both_charges_can_be_the_lowest": false, "mass_weighted_distortion_angstrom_root_u": 6.6, "note": "The two charges differ in their bonds, so the distortion and any relaxation energy include that rebonding, which may have a barrier.", "from the edges of amorphous InGaZn₄O₇, eV": {"over_valence": 0.99, "under_conduction": 1.48}, "from the edges of amorphous HfO₂, eV": {"over_valence": 0.99, "under_conduction": 4.56}, "at the fixed atoms of charge 0": {"vertical_level_eV": 2.69, "relaxation_energy_eV": 1.7}}}], "U = E(q+1) + E(q−1) − 2E(q), in eV, by q": {"0": {"HSE06": -1.01, "HISS": -1.24, "TASK": -0.45, "r²SCAN": -0.56}}, "charge_states": [{"charge": "+1", "formation_energy_eV": {"HSE06": 6.02, "HISS": 5.92, "r²SCAN": 6.85}, "in_HSE06": {"net_spin_moment_mu_B": 0, "atoms": [{"atom": "In264", "bonds_angstrom": {"O214": 2.081, "O188": 2.087, "O197": 2.182, "O207": 2.194, "O263": 2.215, "O226": 2.252}, "iao_charge": 1.14}, {"atom": "Zn30", "bonds_angstrom": {"O134": 1.887, "O231": 1.93, "O263": 2.018, "O226": 2.084}, "bond_angles_degrees": [86.9, 92.4, 102.6, 115.5, 119.2, 131.9], "iao_charge": 1.49, "iao_charge_in_the_clean_stack": 1.5}, {"atom": "O126", "bonds_angstrom": {"Ga2": 1.825, "Zn65": 2.014, "In18": 2.033}, "bond_angles_degrees": [94.1, 113.1, 140.3], "iao_charge": -0.98, "iao_charge_in_the_clean_stack": -0.95}, {"atom": "Zn42", "bonds_angstrom": {"O198": 1.868, "O259": 1.943, "O193": 1.995}, "bond_angles_degrees": [85.9, 129.8, 140.3], "iao_charge": 1.46, "iao_charge_in_the_clean_stack": 1.48}, {"atom": "O188", "bonds_angstrom": {"Hf180": 2.004, "In264": 2.087, "Hf179": 2.161}, "bond_angles_degrees": [113.6, 114.5, 129.6], "iao_charge": -0.8, "iao_charge_in_the_clean_stack": -0.91}, {"atom": "Zn51", "bonds_angstrom": {"O193": 1.854, "O252": 1.91, "O197": 2.074, "O93": 2.201}, "bond_angles_degrees": [88.0, 88.9, 89.9, 107.9, 129.1, 160.3], "iao_charge": 1.46, "iao_charge_in_the_clean_stack": 1.48}, {"atom": "O226", "bonds_angstrom": {"O209": 1.442, "Zn38": 2.022, "Zn30": 2.084, "In264": 2.252}, "bond_angles_degrees": [90.9, 94.4, 103.4, 109.0, 118.9, 137.2], "iao_charge": -0.65, "iao_charge_in_the_clean_stack": -1.25}, {"atom": "Zn65", "bonds_angstrom": {"O74": 1.946, "O215": 2.013, "O126": 2.014, "O222": 2.036}, "bond_angles_degrees": [81.3, 90.6, 107.9, 110.8, 121.6, 148.2], "iao_charge": 1.5, "iao_charge_in_the_clean_stack": 1.48}], "new_bonds_angstrom": {"Ga3–O67": 2.02, "In17–O209": 2.4, "Zn30–O263": 2.02, "Zn51–O93": 2.2, "Zn65–O126": 2.01, "O94–Hf153": 2.73, "Hf155–O253": 2.75, "Hf171–O202": 2.59, "Hf179–O188": 2.16, "Hf179–O198": 2.62, "Hf183–O253": 2.75, "O188–In264": 2.09, "O197–In264": 2.18, "O207–In264": 2.19, "O209–O226": 1.44, "O214–In264": 2.08, "O226–In264": 2.25, "O263–In264": 2.22}, "broken_bonds_angstrom": {"Zn30–O126": 3.62, "Zn42–O188": 2.91, "Zn51–O226": 3.4, "Zn65–O221": 2.95, "O119–Hf171": 3.24, "Hf147–O229": 3.05, "Hf166–O207": 3.08}, "largest_move_of_a_host_atom_angstrom": {"within 5 Å": 1.39, "beyond": 0.63}, "included_correction_for_periodic_images_eV": 0.05, "near_atoms_angstrom": {"In264": [-0.01, -0.01, -0.08], "O188": [-1.9, -0.85, -0.32], "O197": [0.66, -1.18, 1.63], "O214": [0.57, -1.18, -1.7], "O263": [1.41, 1.51, 0.69], "O226": [-1.32, 1.18, 1.32], "O207": [-0.07, 1.7, -1.46], "O209": [-2.4, 1.62, 0.47], "In18": [2.17, 0.2, 2.2], "Zn30": [0.05, 2.73, 1.54], "Hf151": [1.96, 2.39, -1.43], "Hf180": [-1.9, -2.82, -0.66], "Hf173": [-1.67, 2.89, -1.17], "O211": [2.58, 0.73, -2.37], "Hf166": [1.14, -0.27, -3.51], "Zn51": [-0.28, -1.24, 3.48], "Hf179": [-3.79, 0.11, -0.78], "Zn38": [-2.61, 0.79, 2.82], "O231": [-0.98, 3.91, 0.42], "Zn42": [-3.15, -1.89, 2.09], "O198": [-3.96, -0.23, 1.81], "O252": [1.23, -0.3, 4.19], "O193": [-1.7, -2.42, 3.36], "O259": [-2.69, -3.51, 1.12], "O93": [-1.6, 0.26, 4.41], "O126": [2.93, 1.63, 3.43], "O134": [0.02, 3.61, 3.21], "Ga2": [3.89, 3.18, 3.37], "Zn65": [4.01, 0.86, 4.95], "O222": [4.53, -1.04, 4.45], "O74": [3.17, 0.23, 6.59], "O215": [4.56, 2.79, 5.13]}}, "higher_forms_without_the_electronic_search": {"r²SCAN": [{"eV_higher": 0.58, "net_spin_moment_mu_B": 0, "new_bonds_angstrom": {"In18–O226": 2.44, "Zn51–O93": 2.14, "O188–O197": 1.5, "O188–In264": 2.19, "O207–In264": 2.23, "O209–In264": 2.11, "O214–In264": 2.15, "O226–In264": 2.32, "O263–In264": 2.11}, "broken_bonds_angstrom": {"In18–O197": 2.58, "Zn42–O188": 2.54}}, {"eV_higher": 0.89, "net_spin_moment_mu_B": 0, "new_bonds_angstrom": {"In18–O226": 2.14, "Zn30–O209": 2.05, "Zn38–O209": 1.99, "Zn51–O93": 2.17, "Zn65–O126": 2.02, "Hf155–O253": 2.55, "Hf171–O202": 2.71, "Hf179–O188": 2.18, "Hf179–O198": 2.37, "Hf183–O253": 2.71, "O188–In264": 2.07, "O197–In264": 2.22, "O207–In264": 2.17, "O209–In264": 2.31, "O214–In264": 2.13, "O226–O263": 1.5, "O226–In264": 2.2}, "broken_bonds_angstrom": {"In18–O263": 2.62, "Zn30–O126": 3.92, "Zn38–O226": 3.78, "Zn42–O188": 2.75, "Zn51–O226": 3.72, "Zn65–O221": 2.85, "O119–Hf171": 3.27, "Hf147–O229": 3.01, "Hf166–O207": 3.1, "Hf179–O209": 3.0}}]}}, {"charge": "0", "formation_energy_eV": {"HSE06": 8.02, "HISS": 8.5, "r²SCAN": 7.68}, "in_HSE06": {"net_spin_moment_mu_B": 1, "atoms": [{"atom": "In264", "bonds_angstrom": {"O188": 2.091, "O214": 2.128, "O226": 2.169, "O197": 2.182, "O207": 2.204, "O263": 2.247}, "iao_charge": 1.11}, {"atom": "O209", "bonds_angstrom": {"Hf173": 2.18, "In17": 2.201, "Hf179": 2.23}, "bond_angles_degrees": [96.9, 101.6, 124.7], "iao_charge": -0.65, "iao_charge_in_the_clean_stack": -0.78}, {"atom": "O242", "bonds_angstrom": {"Zn45": 2.134, "Hf179": 2.139, "Hf147": 2.19, "In17": 2.394}, "bond_angles_degrees": [89.0, 91.7, 95.6, 117.5, 119.9, 141.2], "iao_charge": -0.72, "iao_charge_in_the_clean_stack": -0.9}, {"atom": "Zn30", "bonds_angstrom": {"O134": 1.901, "O226": 1.957, "O231": 1.966, "O263": 2.157}, "bond_angles_degrees": [81.6, 99.4, 112.0, 115.6, 117.9, 131.4], "iao_charge": 1.49, "iao_charge_in_the_clean_stack": 1.5}, {"atom": "O126", "bonds_angstrom": {"Ga2": 1.822, "Zn65": 1.998, "In18": 2.031}, "bond_angles_degrees": [95.6, 115.4, 143.8], "iao_charge": -0.98, "iao_charge_in_the_clean_stack": -0.95}, {"atom": "Zn42", "bonds_angstrom": {"O198": 1.856, "O259": 1.96, "O193": 1.983}, "bond_angles_degrees": [87.0, 131.0, 136.5], "iao_charge": 1.46, "iao_charge_in_the_clean_stack": 1.48}, {"atom": "O188", "bonds_angstrom": {"Hf180": 2.014, "In264": 2.091, "Hf179": 2.159}, "bond_angles_degrees": [112.2, 112.7, 132.7], "iao_charge": -0.8, "iao_charge_in_the_clean_stack": -0.91}, {"atom": "Zn65", "bonds_angstrom": {"O74": 1.935, "O126": 1.998, "O222": 2.039, "O215": 2.046}, "bond_angles_degrees": [80.9, 92.6, 105.8, 108.2, 126.5, 148.5], "iao_charge": 1.5, "iao_charge_in_the_clean_stack": 1.48}], "new_bonds_angstrom": {"Ga3–O67": 2.09, "In17–O209": 2.2, "Zn30–O263": 2.16, "Zn51–O93": 2.26, "Zn65–O126": 2.0, "O94–Hf153": 2.7, "Hf155–O253": 2.73, "Hf171–O202": 2.42, "Hf179–O188": 2.16, "Hf179–O198": 2.78, "Hf183–O253": 2.77, "O188–In264": 2.09, "O197–In264": 2.18, "O207–In264": 2.2, "O214–In264": 2.13, "O226–In264": 2.17, "O263–In264": 2.25}, "broken_bonds_angstrom": {"Zn30–O126": 3.65, "Zn42–O188": 2.98, "Zn65–O221": 2.88, "O119–Hf171": 3.31, "Hf147–O229": 3.14, "Hf166–O207": 3.05}, "largest_move_of_a_host_atom_angstrom": {"within 5 Å": 1.41, "beyond": 0.61}, "hirshfeld_spins": {"O209": 0.5, "O242": 0.4}, "hyperfine_couplings_MHz": [{"atom": "O209", "isotope": "O-17", "isotropic": -47.3, "principal_values": [-223.8, 39.8, 41.9]}, {"atom": "O242", "isotope": "O-17", "isotropic": -56.3, "principal_values": [-200.1, 15.3, 16.0]}, {"atom": "O226", "isotope": "O-17", "isotropic": -5.2, "principal_values": [-18.0, 1.2, 1.3]}, {"atom": "O255", "isotope": "O-17", "isotropic": -5.6, "principal_values": [-12.2, -2.4, -2.2]}], "localised_orbitals": [{"eV": 2.4, "spin": "down", "filling": 0.0, "share_on_the_near_atoms": 0.53, "largest_shares": {"O209": 0.44, "O242": 0.35}}], "included_correction_for_periodic_images_eV": -0.01, "near_atoms_angstrom": {"In264": [0.0, 0.0, 0.0], "O188": [-1.91, -0.79, -0.3], "O214": [0.54, -1.21, -1.67], "O226": [-0.66, 0.75, 1.92], "O197": [0.89, -1.32, 1.49], "O207": [-0.09, 1.66, -1.45], "O263": [1.54, 1.52, 0.59], "Zn30": [0.0, 2.58, 1.66], "In18": [2.2, 0.21, 2.13], "O209": [-2.79, 1.67, 0.38], "Zn51": [-0.32, -0.93, 3.12], "Hf151": [1.97, 2.37, -1.38], "Hf180": [-1.89, -2.78, -0.64], "Hf173": [-1.71, 2.79, -1.14], "O211": [2.57, 0.73, -2.39], "Hf166": [1.1, -0.29, -3.47], "Zn38": [-2.47, 0.88, 2.58], "Hf179": [-3.8, 0.1, -0.84], "O231": [-1.03, 3.77, 0.5], "Zn42": [-3.12, -1.87, 2.2], "O193": [-1.58, -2.34, 3.36], "O198": [-3.96, -0.24, 1.91], "O259": [-2.67, -3.45, 1.14], "O126": [3.1, 1.59, 3.33], "O134": [0.07, 3.65, 3.23], "O242": [-4.9, 1.77, -0.07], "In17": [-3.8, 3.39, 1.31], "Zn45": [5.33, 0.74, 1.63], "Ga2": [3.97, 3.19, 3.33], "Zn65": [4.04, 0.85, 4.93], "O222": [4.55, -1.06, 4.44], "Hf147": [-5.41, 3.37, -1.48], "O74": [3.22, 0.3, 6.59], "O215": [4.59, 2.81, 5.1]}}, "higher_forms_without_the_electronic_search": {"r²SCAN": [{"eV_higher": 0.24, "net_spin_moment_mu_B": 1, "new_bonds_angstrom": {"Hf180–O214": 2.6, "O188–In264": 2.13, "O197–In264": 2.39, "O207–In264": 2.41, "O209–In264": 2.13, "O214–In264": 2.18, "O226–In264": 2.26, "O263–In264": 2.14}}]}}, {"charge": "−1", "formation_energy_eV": {"HSE06": 9.01, "HISS": 9.83, "r²SCAN": 7.95}, "in_HSE06": {"net_spin_moment_mu_B": 0, "atoms": [{"atom": "In264", "bonds_angstrom": {"O188": 2.069, "O214": 2.138, "O197": 2.197, "O207": 2.213, "O263": 2.223, "O226": 2.225}, "iao_charge": 1.11}, {"atom": "Zn30", "bonds_angstrom": {"O134": 1.912, "O231": 1.945, "O226": 1.956, "O263": 2.187}, "bond_angles_degrees": [79.1, 99.6, 110.3, 111.3, 126.2, 133.0], "iao_charge": 1.49, "iao_charge_in_the_clean_stack": 1.5}, {"atom": "O126", "bonds_angstrom": {"Ga2": 1.825, "Zn65": 2.001, "In18": 2.032}, "bond_angles_degrees": [94.7, 115.1, 143.4], "iao_charge": -0.98, "iao_charge_in_the_clean_stack": -0.95}, {"atom": "Zn42", "bonds_angstrom": {"O198": 1.887, "O259": 1.962, "O193": 1.99}, "bond_angles_degrees": [86.2, 133.5, 136.9], "iao_charge": 1.46, "iao_charge_in_the_clean_stack": 1.48}, {"atom": "O188", "bonds_angstrom": {"Hf180": 2.013, "In264": 2.069, "Hf179": 2.198}, "bond_angles_degrees": [112.5, 115.7, 126.1], "iao_charge": -0.83, "iao_charge_in_the_clean_stack": -0.91}, {"atom": "Zn65", "bonds_angstrom": {"O74": 1.935, "O126": 2.001, "O215": 2.045, "O222": 2.045}, "bond_angles_degrees": [81.1, 93.2, 107.2, 107.2, 125.3, 148.1], "iao_charge": 1.5, "iao_charge_in_the_clean_stack": 1.48}, {"atom": "O221", "bonds_angstrom": {"Ga8": 1.838, "Ga1": 1.872, "Zn23": 2.015}, "bond_angles_degrees": [98.0, 117.0, 128.6], "iao_charge": -0.93, "iao_charge_in_the_clean_stack": -0.97}, {"atom": "O70", "bonds_angstrom": {"Hf177": 2.031, "Hf151": 2.089, "Hf157": 2.416}, "bond_angles_degrees": [100.6, 104.5, 139.9], "iao_charge": -0.81, "iao_charge_in_the_clean_stack": -0.83}], "new_bonds_angstrom": {"Ga3–O67": 2.1, "In17–O209": 2.23, "Zn30–O263": 2.19, "Zn38–O209": 2.17, "Zn51–O93": 2.28, "Zn65–O126": 2.0, "O94–Hf153": 2.66, "Hf171–O202": 2.37, "Hf179–O188": 2.2, "Hf179–O198": 2.31, "Hf181–O237": 2.44, "Hf183–O253": 2.83, "O188–In264": 2.07, "O197–In264": 2.2, "O207–In264": 2.21, "O214–In264": 2.14, "O226–In264": 2.23, "O263–In264": 2.22}, "broken_bonds_angstrom": {"Zn30–O126": 3.61, "Zn42–O188": 2.69, "Zn65–O221": 2.88, "O70–Hf153": 2.83, "O119–Hf171": 3.37, "Hf147–O229": 3.09, "Hf164–O233": 2.92, "Hf166–O207": 2.98, "Hf181–O251": 2.92}, "largest_move_of_a_host_atom_angstrom": {"within 5 Å": 1.23, "beyond": 0.61}, "included_correction_for_periodic_images_eV": 0.02, "near_atoms_angstrom": {"In264": [0.03, 0.03, 0.03], "O188": [-1.84, -0.84, -0.09], "O214": [0.52, -1.2, -1.65], "O197": [0.92, -1.34, 1.5], "O207": [-0.08, 1.64, -1.49], "O226": [-0.45, 0.78, 2.07], "O263": [1.58, 1.53, 0.55], "O209": [-2.51, 1.68, 0.44], "In18": [2.15, 0.24, 2.15], "Zn30": [0.04, 2.63, 1.65], "Zn51": [-0.29, -0.99, 3.15], "Hf151": [1.95, 2.38, -1.42], "Hf180": [-1.87, -2.78, -0.65], "Hf173": [-1.7, 2.78, -1.08], "Zn38": [-2.34, 0.93, 2.47], "O211": [2.58, 0.74, -2.42], "Hf166": [1.09, -0.27, -3.46], "Hf179": [-3.72, 0.2, -0.56], "O231": [-0.94, 3.83, 0.48], "Zn42": [-3.08, -1.81, 2.09], "O198": [-3.94, -0.18, 1.71], "O193": [-1.62, -2.34, 3.33], "O259": [-2.68, -3.48, 1.13], "O126": [3.04, 1.6, 3.37], "O134": [0.07, 3.68, 3.24], "O70": [1.95, 3.35, -3.28], "Hf177": [0.73, 4.95, -3.01], "Ga2": [3.95, 3.18, 3.37], "Ga1": [-2.87, -0.17, 5.67], "Zn65": [4.02, 0.84, 4.93], "O222": [4.56, -1.07, 4.43], "Hf157": [1.55, 2.86, -5.61], "Zn23": [-4.46, 2.62, 4.29], "O221": [-4.2, 1.14, 5.63], "O74": [3.22, 0.29, 6.6], "O215": [4.58, 2.79, 5.14], "Ga8": [-4.45, 2.14, 7.16]}}, "higher_forms_without_the_electronic_search": {"r²SCAN": [{"eV_higher": 0.3, "net_spin_moment_mu_B": 0, "new_bonds_angstrom": {"In17–O209": 2.26, "Zn38–O209": 2.08, "Zn51–O93": 2.3, "O94–Hf153": 2.66, "Hf155–O253": 2.81, "Hf171–O202": 2.38, "Hf179–O188": 2.2, "Hf179–O198": 2.39, "Hf183–O253": 2.83, "O188–In264": 2.08, "O197–In264": 2.21, "O207–In264": 2.24, "O214–In264": 2.16, "O226–In264": 2.28, "O263–In264": 2.11}, "broken_bonds_angstrom": {"Zn42–O188": 2.73, "O119–Hf171": 3.36, "Hf147–O229": 3.08, "Hf166–O207": 3.01, "Hf181–O251": 2.85}}]}}], "to_add_to_HSE06's_formation_energies_eV": {"with Hf from amorphous HfO₂ that is in equilibrium with the element O": -10.39}, "charges_tried_and_not_held": {"r²SCAN": {"+4": "a hole lay in the stack's own filled states, wholly or in part", "+3": "a hole lay in the stack's own filled states, wholly or in part", "+2": "a hole lay in the stack's own filled states, wholly or in part"}}, "agreement_of_the_functionals": {"formation_energies_of_one_sign": "3 of 3"}, "run_times": ["r²SCAN relaxation in our DFT code, 19 runs (263 atoms): 108 to 2,772 s each on 16 vCPUs (AMD EPYC, Intel Xeon, Intel Xeon 6975P-C).", "search of the defect's forms with the learned potential PET-MAD, 2 runs (263 atoms): 175 to 298 s each on 16 vCPUs (Intel Xeon).", "r²SCAN single point with a search for lower states in our DFT code, 7 runs (263 atoms): 170 to 309 s each on 32 vCPUs (AMD EPYC).", "r²SCAN rough single points on the proposed forms in our DFT code, 3 runs (263 atoms): 199 to 861 s each on 16 vCPUs (AMD EPYC, Intel Xeon).", "relaxations with a learned potential, and not DFT, 6 runs (263 atoms): 7 to 16 s each on one shared H100.", "HSE06 relaxation in our DFT code, 2 runs (263 to 526 atoms): 42 to 44 s each on one H200.", "HSE06 single point with a search for lower states in our DFT code, 4 runs (263 atoms): 1,211 to 4,704 s each on 32 vCPUs (AMD EPYC, Intel Xeon).", "HSE06 relaxation in our DFT code, 3 runs (263 atoms): 504 to 1,726 s each on 32 vCPUs (AMD EPYC, Intel Xeon).", "HISS single point with a search for lower states in our DFT code, 3 runs (263 atoms): 82 to 101 s each on one H100.", "HISS single point with a search for lower states in our DFT code (263 atoms): 1,617 s on 32 vCPUs (AMD EPYC).", "TASK single point with a search for lower states in our DFT code, 3 runs (263 atoms): 21 to 25 s each on one H100.", "TASK single point with a search for lower states in our DFT code (263 atoms): 174 s on 32 vCPUs (AMD EPYC).", "HSE06 single point with a search for lower states in our DFT code, 2 runs (263 atoms): 69 to 158 s each on one H100.", "r²SCAN relaxation in our DFT code (263 atoms): 24 s on one H100.", "HSE06 relaxation in our DFT code, 3 runs (526 atoms): 81 to 180 s each on one H100."]}